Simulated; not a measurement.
{"formula": "CrBr3", "space_group": "R-3", "property": "relaxed structure and ground state", "method": {"name": "optB86b-vdW", "program": "VASP 6.6.1", "in_general": "The crystal is relaxed with density functional theory in VASP, a plane-wave PAW code, using optB86b-vdW, a nonlocal van der Waals functional, with spin. DFT starts from a learned potential's guess (PET-MAD or PET-OMat) where that lies near the starting structure, and from the starting structure too where the guess goes far. A few collinear magnetic orders are tried wherever a moment survives, and the relaxation keeps the starting symmetry unless such an order lowers it. All this is at 0 K, for perfectly ordered crystals, without zero-point energy, spin–orbit coupling or a Hubbard U. VASP gives the energies, forces and stresses, and our own optimiser moves the atoms and the cell, with the stress corrected for the finite cutoff.", "caveats": ["This functional's exchange is a GGA's, which makes a magnetic insulator's gap far too narrow, or closes it. In our test rev-vdW-DF2 gave NiCl₂ 1.0 eV, where HSE06 gave 4.2.", "It is sometimes given in P3, a subgroup of this structure's R-3."]}, "notes": ["This functional's exchange is a GGA's, which makes a magnetic insulator's gap far too narrow, or closes it. In our test rev-vdW-DF2 gave NiCl₂ 1.0 eV, where HSE06 gave 4.2."], "caution": "Some of these results are doubtful; see the notes after them.", "structure": {"cell": {"a": 6.324, "c": 18.248}, "sites": [["Cr", "6c", 0, 0, 0.1664], ["Br", "18f", -0.018, 0.3164, 0.0881]], "relaxed_in": "optB86b-vdW", "starting_structure": "a measured one from the Crystallography Open Database", "before_relaxation": {"space_group": "R-3", "cell": {"a": 6.26, "c": 18.2}, "sites": [["Cr", "6c", 0, 0, 0.1667], ["Br", "18f", 0, 0.3333, 0.0887]]}}, "values": {"volume_Å3_per_atom": 26.34, "density_g_per_cm3": 4.6, "formation_energy_eV_per_atom": -0.797, "band_gap_eV": 1.34, "least_direct_gap_eV": 1.42, "magnetic_order": "ferromagnetic", "net_spin_moment_μB_per_formula_unit": 3.0, "largest_atomic_spin_moment_μB": 2.8}, "measured": ["Measured at an unlisted temperature: a = 6.260 Å and c = 18.200 Å (Kongelige Norske Videnskapers Selskab, Forhandlinger 5, 42, 1932; COD 1010151). Cells that old were often given in kX units, and so may be 0.2% too short. The relaxed volume is 2.3% larger. In the measured cell, the relaxed fractional coordinates put every atom within 0.11 Å of its measured place."], "notes_on_the_results": {"notes": ["Relaxed CrBr₃: space group R-3, 8 atoms in the primitive cell, 26.34 Å³ per atom, 4.60 g/cm³", "Neighbours: Cr has 6 Br (3 at 2.50 and 3 at 2.51 Å) [CrBr₆ octahedron, angles 86 to 93°]. Br has 2 Cr at 2.50 and 2.51 Å (94° apart). The shortest Cr–Cr distance is 3.65 Å.", "The strongest bonds, judged by their lengths, form layers, and the shortest contact between those is Br–Br at 3.82 Å.", "DFT ends in this structure both from the starting structure and from a learned potential's guess.", "Formation energy: −0.797 eV per atom, from antiferromagnetic bcc Cr (space group Im-3m) and solid Br₂ (space group Cmce).", "Magnetism: undecided, since the lowest states are too close to rank with confidence. One has opposed spins and no net moment, and the results here are for another, which is ferromagnetic, with a net moment of 3.00 μB per formula unit (μ₀M = 0.332 T). The moments within atomic spheres, whose radii are about 0.4 of each atom's shortest bond and so grow with it, are Cr 2.80, Br −0.04 μB.", "This is the lowest state found from ten collinear starts. On the structure relaxed from parallel spins, rougher runs with fewer k-points give the states these energies in meV per Cr, by the share of Cr–Cr pairs that are opposed: parallel, 0; none at 3.65 Å and half at 6.07 Å, +1.0; none at 3.65 Å and all at 6.07 Å, +2.3; 1/3 at 3.65 Å and none at 6.07 Å, +7.6; all at 3.65 Å and all at 6.07 Å, +16.9. With each relaxed and with the full k-points, the best other state of short period lies 2.3 meV per Cr higher. An order that turns over less often, as with two layers up and two down, or unevenly, as with one spin in four, lies closer to parallel spins, at +1.1 meV per Cr with the full k-points, but isn't counted as the best other state. The gap depends on the order: in optB86b-vdW and on the same k-points, the other state, with opposed spins and no net moment, has a gap that is 0.08 eV wider. In the rougher runs, an opposed order at +2.3 meV per Cr has a gap in optB86b-vdW that is 0.19 eV wider than parallel spins'. The list leaves out further states, from +7.8 up.", "Band gap (optB86b-vdW): 1.34 eV, indirect, from the zone-boundary point k = (0.5, 0, 0.5) to a point near k = (0.16, 0.3, 1.03). Both edges belong to the majority spin. The least direct gap within one spin is 1.42 eV, at a point near k = (0.33, 0.12, 0.93). Here k is in the reciprocal axes of the conventional cell."]}, "run_times": {"this_calculation": ["VASP, optB86b-vdW single point, 7 runs (8 atoms, light settings): from 24 s (25 k-points) to 73 s (4×4×4 k-mesh, spin-polarised) on 16 vCPUs, summing to 4.7 min.", "VASP, optB86b-vdW single point, 7 runs (16 k-points, spin-polarised, light settings): from 51 s (16 atoms) to 3.4 min (32 atoms) on 32 vCPUs, summing to 11 min.", "The learned potential PET-OMat, finite-difference Hessian to precondition DFT's relaxation, 6 runs: from 8 s (8 atoms) to 12 s (32 atoms) on 4 vCPUs, summing to 60 s.", "VASP, optB86b-vdW relaxation, 4 runs (8 atoms, spin-polarised): from 1.8 min (25 k-points, 3 steps) to 5.2 min (100 k-points, 3 steps) on 16 vCPUs (AMD EPYC), summing to 14 min.", "VASP, optB86b-vdW relaxation, 2 runs (spin-polarised, 3 steps): 5.2 min (16 atoms, 50 k-points) and 17 min (32 atoms, 25 k-points) on 32 vCPUs (AMD EPYC).", "VASP, optB86b-vdW single point with band energies, 2 runs (8 atoms, 100 k-points, spin-polarised): 3.3 min (bands at 64 k-points) and 5.2 min (bands at 150 k-points) on 16 vCPUs (AMD EPYC).", "Together these used 25 vCPU-hours."]}}